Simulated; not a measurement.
{"formula": "LuVO4", "space_group": "I4_1/amd", "property": "an insulator's band gap by Slater's half-occupation idea, a semilocal stand-in for GW", "method": {"name": "the DFT-1/2 method, starting from the crystal as relaxed in r²SCAN", "program": "VASP 6.6.1; Quantum ESPRESSO 7.5 for the free atoms' tabulated potentials", "run_in": "PBEsol-1/2", "in_general": "Ferreira, Marques and Teles's method (2008) adds to PBEsol the change in an atom's potential on losing half an electron, cut off to give the widest gap. It is self-consistent, without spin–orbit coupling. Against Tran and Blaha's measured gaps (2017), ours average 0.3 eV too wide for 32 semiconductors (at worst 1.0), and too narrow for five wide-gap oxides (0.5), seven wide-gap halides (1.0), and copper(I) oxide and halides (0.9). Quantum ESPRESSO's atomic code gives that change in the potential, and VASP the levels. Our own scripts trim the change, add it to the PAW data, choose the shells and radii, and find the band edges.", "caveats": ["Its base functional and its rule for d shells were kept here partly because the alternatives overshot measured gaps further, and this crystal may have been among those compared."]}, "values": {"band_gap_in_PBEsol-1/2_in_eV": 4.13, "excess_of_the_least_direct_gap_over_the_band_gap_in_PBEsol-1/2_in_eV": 0}, "structure": {"origin_choice": 2, "cell": {"a": 7.016, "c": 6.215}, "sites": [["Lu", "4a", 0, 0.75, 0.125], ["V", "4b", 0, 0.25, 0.375], ["O", "16h", 0, 0.0631, 0.1996]], "relaxed_in": "r²SCAN", "starting_structure": "a measured one from the Crystallography Open Database"}, "notes_on_the_results": {"notes": ["Band gap in PBEsol-1/2, by VASP, on the structure that r²SCAN gave: 4.13 eV, direct, at Γ.", "In plain PBEsol, the valence top's projection on the atoms' orbitals is 98% O p. Lu 4f came to hold a quarter of it once another shell had been corrected. Half an electron was taken from each of O 2p and Lu 4f.", "The radii were scanned on a coarser k-mesh, where plain PBEsol gives a gap of 2.91 eV. With O 2p's potential cut off at 1.21, 1.41 and 1.65 Å, the gap is 3.99, 4.15 and 3.81 eV, against 2.89 without it, so 1.37 Å was taken, at the peak of a curve through those. With Lu 4f's potential cut off at 0.79, 0.93 and 1.08 Å, the gap is 3.90, 4.14 and 4.12 eV, against 3.10 without it, so 0.99 Å was taken, at the peak of a curve through those.", "With the correction, the projection is 99% O p at the valence top, and 84% V d at the conduction bottom.", "Band gap in r²SCAN itself, by our DFT code in the ground state: 3.32 eV, direct, at Γ."]}, "run_times": {"this_calculation": ["VASP, PBEsol-1/2 ground state and band-edge search, with the coarser runs that choose the correction (12 atoms, 4×4×4 k-mesh): 4.3 min on 16 vCPUs (AMD EPYC)."]}}